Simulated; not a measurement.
{"material": "amorphous SiO₂/largely crystalline HfO₂ with an oxide layer of Ta", "family": "dipole layers between amorphous silica and largely crystalline hafnia", "design": {"dopant": "Ta", "codopant": null, "share": 50}, "added_cations_1e14_per_cm2": {"Ta": 7.26}, "method": "Learned potentials made this structure. NEP89 quenched the two films, and PET-MAD relaxed them, and then, with every mass set to 25 u, melted the middle of the stack at 5000 K, held it at 3200 K for 4.5 ps, cooled it to 1400 K in 9 ps and then to 100 K, and relaxed it. r²SCAN in our DFT code at 500 eV (PAW, Γ point, dipole correction) then relaxed it for up to 12 steps, towards 0.12 eV/Å. Atoms tagged 0 stayed where the potentials put them, and those tagged 2 moved as one body. The undoped stacks' and crystalline oxides' values were calculated beforehand in our DFT code, with the same PAW files. A threshold shift is the vacuum step of a blank, which is the same stack with a layer of HfO₂, less this stack's.", "check_against_measurements": {"summary": "This method missed its check against measured shifts twice. At first, against the stack with no layer, only three of La, Al, Y, Mg and Sc had the right sign, where four were asked. The blank was brought in after that, and Ti, Ta, Sr and three lanthanides were tried, the last with Y standing in for them in the melt. Differences between layers were then 0.32 V off (root mean square), where 0.25 was allowed and predicting no change gives 0.44. Against the blank, ten of the 11 shifts were too negative, and two of the three measured as positive weren't reproduced. The most negative shift was about twice the largest reported for it, and for the four new elements with negative measured shifts, differences were no better than predicting none. So the check supports a large change's direction, and not its size. Most measured doses are unknown, and two values are inferred from abstracts. The other elements, and the gap, thickness and energy, are unchecked.", "properties": {"threshold shift": {"bar": "missed, with differences between layers 0.32 V off, where 0.25 was allowed and predicting no change gives 0.44, and two of three measured positive shifts not reproduced", "least_change_taken_as_resolved": "0.75 V"}}}, "limits": "There is no silicon channel, gate metal or fixed charge, and the layer was put at the interface by hand. The potentials have no explicit long-range electrostatics. PET-MAD's energies favour large dipoles more than r²SCAN's do, so it probably exaggerates differences between layers. The slab's free faces can set its gap. The melt's height is fixed by an assumed volume for each oxide, which the added thickness mostly repeats.", "zero_of_the_shifts": "The blank only adds HfO₂ to HfO₂, which should shift nothing, yet its vacuum step lies 0.26 ± 0.05 V from that of the stack with no layer, for an unknown cause. So the zero of these shifts is unsure by about that much, and those from the blank were mostly more negative than the measured ones. This layer's mean shift is negative from the blank and positive from the stack with no layer, so the calculation doesn't show which way it moves a threshold.", "cells": 127, "threshold_shift_V": {"mean": -0.119, "standard_error": 0.067}, "added_thickness_angstrom": {"mean": 3.309, "standard_error": 0.025}, "slab_gap_r2SCAN_plus_HSE06_opening_eV": {"mean": 4.666, "standard_error": 0.057}, "energy_per_cation_from_crystalline_oxide_eV": {"mean": 0.171, "standard_error": 0.034}, "single_cells_shifts_V": [1.66, -0.32, 1.48, -1.31, -0.33, -0.06, 0.25, -0.62, 0.01, 0.03, -0.05, -0.5, -2.33, -0.96, 0.37, -1.13, 0.08, -0.95, 0.17, 0.18, -0.41, -1.03, -0.87, 0.57, 0.81, 0.64, -0.81, 0.03, -0.33, -0.48, -0.49, -1.18, 0.37, -0.15, 0.35, -0.88, -0.61, 0.35, 1.41, 0.09, 0.53, -0.62, 0.3, -1.01, -0.84, 0.65, -0.24, 1.0, 0.63, -0.05, -0.56, 0.29, 0.29, 0.0, 0.06, 0.08, 0.43, -0.71, 0.1, -0.67, -0.42, -0.35, -0.54, -0.89, -0.63, 0.71, 0.77, 0.18, -0.78, -0.31, 0.19, 1.37, 2.66, -1.25, 0.3, 0.12, -0.12, -1.47, 0.01, -0.56, -0.64, 0.49, -0.06, -0.73, 0.2, -1.4, -0.2, -1.16, 0.3, -1.23, -0.5, 0.94, -0.07, -0.4, 0.62, -0.61, 0.88, 0.16, -0.04, -1.89, -0.4, 0.06, -0.35, 0.66, -0.41, -0.21, -1.63, 0.79, -0.92, -0.54, -0.54, -0.28, -0.28, -0.51, 0.89, 0.24, -0.77, 0.16, 0.13, 0.25, -0.01, 1.31, -0.65, 1.09, -0.38, -0.06, 0.83], "report": "Means over 127 cells, each ± its standard error. Of its oxygens, 24% also bind Si and 54% Hf. Its depths have a standard deviation of 1.7 Å.\nAgainst the stack with no layer, Si–O–Si bridges change by −0.5 ± 0.2 a cell, and oxygens on just one Si by +1.0 ± 0.4. Against the blank, whose HfO₂ itself opens about two bridges, they change by +1.6 ± 0.2 and −3.2 ± 0.4.\nThickness added to the stack with no layer: +3.31 ± 0.02 Å. The melt was held 3.19 Å taller, by an assumed 44.0 Å³ for each added cation with its oxygen, so this thickness mostly repeats an input.\nGap of the whole slab: 4.67 ± 0.06 eV, against 5.09 in the blank. It is r²SCAN's mean of 3.59 eV, plus the 1.08 eV that HSE06 adds in 4 of the cells.\nIn r²SCAN the highest filled state lies 95% on O, with 33% in the two unmelted outer layers. In r²SCAN the lowest empty state lies 55% on Ta, 35% on O, 9% on Hf, with 7% in the two unmelted outer layers. A state's shares are as our DFT code divides it among the atoms, and another division would give other shares.\nEnergy to take in a cation from Ta₂O₅ (space group 15, relaxed in r²SCAN in VASP): +0.17 ± 0.03 eV. It includes what the fast quench leaves in the glass.\nr²SCAN's root mean square force on the melted atoms was 0.18 eV/Å before it relaxed them. The largest force left in a cell has a median of 0.10 eV/Å, and is at most 2.28.", "run_times": ["melt and quench of 2 cells with the learned potential PET-MAD, 64 runs (172 atoms): 2,169 to 5,211 s each on 4 vCPUs (AMD EPYC, Intel Xeon).", "r²SCAN relaxation in our DFT code, 128 runs (172 atoms): 123 to 933 s each on 16 vCPUs (AMD EPYC, Intel Xeon).", "HSE06 single point in our DFT code, 4 runs (172 atoms): 501 to 856 s each on 16 vCPUs (AMD EPYC, Intel Xeon)."]}